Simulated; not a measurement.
{"formula": "Ti2FeNiIr2Ga2", "space_group": "P-4m2", "property": "magnetic moments under pressure", "method": {"name": "r²SCAN, from cells of slightly less and more volume with the shape and atoms relaxed, at 0 K", "program": "dft", "known_error": "In our tests of r²SCAN on three strongly magnetic metals, the net moment's fall with pressure was within 12% of the measured one in two of them, but three times too small in YFe₂, and in 29 crystals whose d ln m/d ln V was 1 or more, another meta-GGA found no magnetic order in half, and typically differed by a factor of two in the rest."}, "notes": ["The values leave out spin–orbit coupling.", "The remaining notes are on the crystal's structure and ground state.", "r²SCAN puts the magnetic metals Cr, Fe and Co too low in energy beside many of their compounds, so one that has been made can seem unstable, most of all where that element is among its competing phases.", "r²SCAN can give a metal moments that are too large, or that the real one lacks, and can choose the wrong order."], "structure": {"cell": {"a": 4.278, "c": 5.915}, "sites": [["Ti", "2g", 0, 0.5, 0.2466], ["Fe", "1a", 0, 0, 0], ["Ni", "1c", 0.5, 0.5, 0.5], ["Ir", "1b", 0.5, 0.5, 0], ["Ir", "1d", 0, 0, 0.5], ["Ga", "2g", 0, 0.5, 0.7501]], "relaxed_in": "r²SCAN", "starting_structure": "a calculated one from the Open Quantum Materials Database"}, "values": {"log_moment_slope_with_log_volume": 3.49, "hydrostatic_bulk_modulus_GPa": 200}, "ground_state": {"method": "r²SCAN", "program": "dft", "energy_above_hull_meV_per_atom": 31, "magnetic_order": "antiferromagnetic"}, "notes_on_the_results": {"notes": ["With 2% less and more volume (steps of 0.02 in ln V), and the shape and atoms relaxed, in the same magnetic order, the pressure changes by +4.17 and −3.82 GPa, which is a bulk modulus of 200 GPa. Each 1% of volume changes a by 0.34% and c by 0.32%.", "The integral of the spin density's size, which is 0.31 μB per atom, changes by −7.36% when squeezed and by +6.62% when stretched, so d ln m/d ln V is 3.49."]}, "run_times": {"this_property": ["r²SCAN relaxation in a fixed cell, 5 runs (16 atoms, 432 k-points, spin-polarised): from 58 s (1 step) to 97 s (3 steps) on 16 vCPUs (AMD EPYC), summing to 6.5 min."]}}